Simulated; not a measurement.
{"property": "capture of carriers at a defect's level", "host": "hexagonal La₂O₃", "formula": "La2O3", "space_group": "P-3m1", "defect": "Sr on a site of La", "symbol": "Sr_La", "level": "(+1/0)", "series": ["Capture at the levels of Sr_La in hexagonal La₂O₃", "Capture at the (+1/0) level of Sr_La in hexagonal La₂O₃, alone and with a neighbouring defect", "Capture at the (+1/0) level of defects on a site of La in hexagonal La₂O₃", "Capture at the (+1/0) level of Sr on a cation's site, in several hosts"], "method": "Every value is calculated by DFT, and not measured, in our plane-wave PAW DFT code. Each is under its method's name: the screened hybrid HSE06; DD-r²SCAN, which is r²SCAN with a share of 1/ε∞ = 0.225 of unscreened exact exchange; the middle-range hybrid HISS; or plain r²SCAN, whose gap is too narrow. The cell has 120 sites, on r²SCAN's lattice, with one mean-value k-point and smooth cutoffs centred on 510 eV (HSE06 and HISS) and 540 eV (DD-r²SCAN and r²SCAN). Each charge's start came from a search of many sites, shapes and spins in r²SCAN and HSE06, on an earlier build. HSE06 relaxed those starts. To find two states that a downhill path joins, one charge's structure is then given the other charge and relaxed. Each method relaxed both states at those spins, and followed each along the line through the minima, with closed shells kept unpolarised. Lower electronic states were searched for at both minima's structures, and not at the other points. The points take a looser SCF tolerance than the default, which moved a test's energy by under 0.2 meV. Where the carrier leaves its orbital on the defect, the difference of the two curves is extended as a straight line. Levels have Kumagai and Oba's correction (Phys. Rev. B 89, 195205), and count from that method's own band edges. The ions beyond the cell are added, as a second vibration that a point charge displaces, to the relaxation energies, Huang–Rhys factors, light, barriers and cross-sections. Cross-sections follow Alkauskas, Yan and Van de Walle (Phys. Rev. B 90, 075202), on each method's anharmonic curves. All take HSE06's electron–phonon coupling with the bands within 26 meV of the edge, uncorrected for the cell's charge, and a point charge's Sommerfeld factor at HSE06's harmonic mean mass. That analysis is by our own code. There is no spin–orbit coupling, dispersion term, vibrational entropy or narrowing of the gap by vibrations.", "lab_check": {"result": "This kind missed most of the marks that were set before it was compared with measurements. Only its levels passed. The figures are HSE06's, mostly for Si, Ge and GaN, and no gate oxide or silicon nitride was checked.", "levels": "Passed in HSE06 and DD-r²SCAN, and missed in the other two. 55 of 57 were found, and missed by 0.13 eV on average (10% of the gap), and by up to 0.67. DD-r²SCAN's missed by 0.13, HISS's by 0.18 and r²SCAN's by 0.28. Differences within a host missed by 0.14 eV, which is 90% of their mean size, though those over 0.2 eV had the right sign in 93% of pairs. The only three in oxides (Ga₂O₃ and ZnO) were all about 0.4 eV too shallow (34 to 71% of their depth). HSE06's gaps of GaN and AlN are 8% too narrow, and the other hybrids' 5 to 16% too wide. Oxides' gaps may be further off.", "relaxation_energies": "Missed. 20 were too large by 0.17 eV on average (53% of the measured mean), as an offset and not a factor, and the other hybrids' were larger still. In GaN about 0.07 eV of that comes from how the measured ones are defined. Changes within a host were good to 28%, and those over 0.1 eV had the right sign in 96% of pairs. Ten phonon energies were 37% too low, largely as they leave out the ions beyond the cell.", "light": "Missed. All 16 energies were too low, by 0.45 eV on average (17%; DD-r²SCAN's missed by 12% and HISS's by 11%) and by up to 1.3 in ZnO, though changes over 0.2 eV within a host all had the right sign. Ten widths in GaN were within 11% on average, but their order was unreliable.", "cross_sections": "Missed badly. 30 of 44 got a value. The 16 that release under three times their relaxation energy were off by a median factor of 10, and by up to 10⁵. The other 14 were off by a median factor of about 6,000, and by up to 10¹⁰ or more, nearly all too low, as were all 7 at attractive centres.", "barriers": "Missed. The cross-sections' own had a value for only 11, which missed by 0.02 eV on average, or as much as their size. Of the 16 classical barriers on the curves, 8 were under 0.1 eV, and the rest were 0.12 to 2.3 eV. So a high barrier or a small cross-section here doesn't show that the real capture is slow."}, "known_error": "A random sample, of 69 levels of 25 defects, was repeated in HSE06 in a cell about twice as large, at one k-point. In gaps over 2 eV the levels moved by 0.3% of the gap on average, the relaxation energies by 1.5% of their mean and the barriers by 5% of theirs. In narrower gaps those were 1.3%, 7% and 27%, the last mostly in a few cases. Cross-sections typically moved under twofold, but at worst by over 10⁵ (in Ge). By the later, fuller set of those repeats, about one in nine distances between the minima, and one in seven Huang–Rhys factors, moved by 10% or more. Searching 26 crossings in all coordinates changed their barriers by about 20% of their mean, and lowered 5 by over 0.1 eV. In a small cell, VASP's HSE06 repeated 172 sums of the two relaxation energies to 0.3% of their mean in the wider gaps, and to 0.5% in the narrower. In one more it ended in another electronic state, and was 55% higher. A barrier that rests on an extended curve is rough. Searching 61 defects again, with three times the random moves, found a lower state at 7 of their 183 stable charges (4%).", "definitions": "Q is the mass-weighted distance along the straight line from the higher charge's minimum (x = 0) to the lower's (x = 1). A charge's relaxation energy is its energy at the other's structure above its own minimum. Its phonon energy is from the cell's curvature along Q about that minimum, and its Huang–Rhys factor counts the phonons in its relaxation. A barrier on the curves is the least classical energy at which the two states meet, with the carrier at its band's edge. Tunnelling or a crossing off the line can make a real activation energy far lower, and a repulsive centre's field adds to it. Marcus's is (released − λ)²/4λ, for the mean relaxation energy λ, where the two are within twofold. A capture is inverted if it releases more than the final charge's relaxation energy. Light's energies are vertical ones, between the level and that band's edge. They're given where they lie in the gap and both charges keep the carrier on the defect, and don't show that it glows. A width is at half height, for a Gaussian. It takes one vibration along the line for all those in the cell, and so is narrower than they would give wherever soft and stiff ones both take part. A cross-section is for direct capture by many phonons alone, into one final structure, and is the coefficient over √(3kT/m), with the density-of-states mass. It leaves out capture through excited or hydrogen-like states, other vibrations, Auger capture and light, so a real one can be far larger. The carrier is taken to be in its band, though many oxides trap holes by themselves. A host's atom between the sites, with an empty site beside it, has sometimes just swung aside by about 1 Å, with its bonds whole. A small v is a vacancy.", "notes_with_values_in_HSE06_unless_they_name_another_method": ["In this host HSE06 traps a hole with no defect, about 0.29 eV from its band's edge. So a defect binds one only by as much as its level is deeper than that.", "Some of these results are doubtful; see the notes after them."], "band_gap_eV": {"HSE06": 5.24, "DD-r²SCAN": 6.03, "HISS": 5.89, "r²SCAN": 4.23}, "level_above_valence_band_eV": {"HSE06": 0.39, "DD-r²SCAN": 0.9, "HISS": 0.91}, "distance_between_the_minima_u½Å": {"HSE06": 3.88, "DD-r²SCAN": 3.86, "HISS": 3.85}, "longest_move_of_an_atom_Å": {"HSE06": 0.18, "DD-r²SCAN": 0.17, "HISS": 0.14}, "part_of_each_relaxation_energy_from_ions_beyond_the_cell_eV": 0.31, "states": [{"charge": 1, "net_spin_μB": 2, "structure_in_HSE06": "One Sr lies on a 7-fold site of La, with 7 O at 2.39 to 2.86 Å.", "relaxation_is_a_rough_one_from_an_extended_curve_in": "HSE06 and DD-r²SCAN", "relaxation_energy_eV": {"HSE06": 0.99, "DD-r²SCAN": 1.05, "HISS": 1.11}, "phonon_energy_meV": {"HSE06": 20, "DD-r²SCAN": 21, "HISS": 21}, "Huang_Rhys_factor": {"HSE06": 39.0, "DD-r²SCAN": 41.0, "HISS": 42.0}}, {"charge": 0, "net_spin_μB": 1, "structure_in_HSE06": "One Sr lies on a 7-fold site of La, with 7 O at 2.38 to 2.86 Å.", "relaxation_energy_eV": {"HSE06": 1.09, "DD-r²SCAN": 1.14, "HISS": 1.18}, "phonon_energy_meV": {"HSE06": 21, "DD-r²SCAN": 22, "HISS": 23}, "Huang_Rhys_factor": {"HSE06": 41.0, "DD-r²SCAN": 43.0, "HISS": 43.0}}], "electron_capture": {"reaction": "Sr_La(+1) + e⁻ → Sr_La(0)", "centre": "attractive", "energy_released_eV": {"HSE06": 4.84, "DD-r²SCAN": 5.13, "HISS": 4.98}, "barrier_rests_on_an_extended_curve_in": "HSE06, DD-r²SCAN and HISS", "barrier_on_the_curves_eV": {"HSE06": "over 2.5", "DD-r²SCAN": "over 2.5", "HISS": "over 2.5"}, "Marcus's_barrier_eV": {"HSE06": "over 2.5", "DD-r²SCAN": "over 2.5", "HISS": "over 2.5"}, "emitted_light_eV": {"HSE06": 3.75, "DD-r²SCAN": 3.99, "HISS": 3.8}, "its_width_at_0_K_eV": {"HSE06": 0.43, "DD-r²SCAN": 0.46, "HISS": 0.46}, "doubts_on_the_cross_section": "In HSE06 the capture releases over three times its relaxation energy, where one vibration gives far too little, and other routes usually take over. An attractive centre often captures much faster through its hydrogen-like states.", "direct_multiphonon_cross_section_at_300_K_cm²": {"HSE06": "under 1e-24", "DD-r²SCAN": "under 1e-24", "HISS": "under 1e-24"}, "in_HSE06": {"coupling_eV_per_u½Å": 0.0041, "coupling_taken_at": "Sr_La(+1)", "Sommerfeld_factor_at_300_K": 6.4}}, "hole_capture": {"reaction": "Sr_La(0) + h⁺ → Sr_La(+1)", "centre": "neutral", "energy_released_eV": {"HSE06": 0.39, "DD-r²SCAN": 0.9, "HISS": 0.91}, "barrier_rests_on_an_extended_curve_in": "HSE06 and DD-r²SCAN", "barrier_on_the_curves_eV": {"HSE06": 0.09, "DD-r²SCAN": 0.01, "HISS": 0.01}, "Marcus's_barrier_eV": {"HSE06": 0.1, "DD-r²SCAN": 0.01, "HISS": 0.01}, "absorbed_light_that_frees_the_carrier_eV": {"HSE06": 1.49, "DD-r²SCAN": 2.04, "HISS": 2.09}, "direct_multiphonon_cross_section_at_300_K_cm²": {"HSE06": 1.6e-16, "DD-r²SCAN": 5.3e-15, "HISS": 4.3e-15}, "its_range_among_the_hybrids_in_decades": 1.5, "in_HSE06": {"coupling_eV_per_u½Å": 0.011, "coupling_taken_at": "Sr_La(+1)", "Sommerfeld_factor_at_300_K": 1.0, "coefficient_at_300_K_cm³_per_s": 1.2e-09, "cross_section_cm²": {"150 K": 4e-17, "450 K": 2.8e-16}, "its_activation_energy_near_300_K_eV": 0.04}}, "agreement_between_methods": {"the_level_lies": {"in the gap's lower half": "HSE06, DD-r²SCAN and HISS"}, "the_lower_barrier_on_the_curves_is": {"the hole's": "HSE06, DD-r²SCAN and HISS"}, "the_electron's_capture_is": {"inverted": "HSE06, DD-r²SCAN and HISS"}, "the_hole's_capture_is": {"not inverted": "HSE06, DD-r²SCAN and HISS"}, "range_of_λ_among_the_hybrids_as_percent_of_its_mean": 10}, "atoms_in_HSE06": {"orbital_that_takes_the_carrier": "By Löwdin's projections at x = 0.5 and one k-point, which can make like atoms differ, it has 68% on O7 (mostly p), 5% on O8 (mostly p) and 5% on O3 (mostly p), and 7% on the half of the atoms that is furthest from the defect.", "bonds_and_near_distances_that_change_most_Å_from_+1_to_0": ["O7–La5 2.796 → 2.594", "La2–O3 2.588 → 2.448", "O7–La3 2.795 → 2.670", "O7–La4 2.829 → 2.703", "La1–O5 2.646 → 2.752", "La6–O8 2.523 → 2.429"], "columns": "atom | place at x = 0, in Å from the defect's middle | move to x = 1, in Å | moments at x = 0 and 1, in μB | Bader charges likewise", "nearest_atoms": ["Sr1 | 0.00 0.00 0.00 | 0.06 -0.09 0.02 | 0.01 0.01 | 1.58 1.58", "O1 | 2.06 1.03 -0.63 | -0.01 0.00 0.00 | 0.01 0.00 | -1.41 -1.41", "O2 | -2.06 1.03 -0.63 | 0.03 -0.03 0.02 | 0.01 0.01 | -1.41 -1.41", "O3 | 0.00 -2.39 -0.41 | -0.06 -0.06 -0.16 | 0.11 0.03 | -1.38 -1.40", "O4 | 0.00 -0.11 -2.49 | 0.01 -0.02 -0.02 | 0.00 0.00 | -1.41 -1.41", "O5 | 0.00 2.22 1.65 | -0.03 0.02 -0.02 | 0.00 0.00 | -1.47 -1.48", "O6 | -2.01 -1.27 1.59 | 0.02 -0.01 -0.03 | 0.80 0.82 | -0.91 -0.90", "O7 | 2.01 -1.28 1.59 | 0.04 -0.08 0.05 | 0.80 0.00 | -0.91 -1.48", "La1 | 1.93 1.10 3.08 | 0.04 -0.11 -0.02 | 0.01 0.00 | 2.13 2.13", "La2 | 0.00 -2.37 -3.00 | -0.02 -0.03 -0.02 | 0.00 0.00 | 2.14 2.13", "La3 | 0.00 -2.47 3.12 | 0.09 0.03 -0.04 | 0.00 0.00 | 2.14 2.13", "La4 | 1.96 -3.64 0.03 | -0.02 0.10 0.01 | 0.01 0.00 | 2.13 2.13", "O8 | 3.84 -0.21 3.61 | 0.10 0.07 0.12 | 0.06 0.00 | -1.38 -1.40", "La5 | 4.01 -2.52 3.09 | -0.08 0.09 -0.02 | 0.01 0.00 | 2.13 2.13", "La6 | 3.88 -0.18 6.14 | 0.03 0.03 0.03 | 0.00 0.00 | 2.14 2.13"]}, "curves_in_HSE06": {"columns": "x | Q in u½Å | the cell's energy in eV above its own minimum, of Sr_La(+1) | of Sr_La(0). Brackets mark a point that the curve leaves out, as one charge's electrons are changing their state there or before it, and a dash one that wasn't obtained.", "points": ["-1.91 | -7.41 | 2.598 | –", "-1.40 | -5.45 | 1.400 | –", "-0.92 | -3.58 | 0.603 | –", "-0.46 | -1.78 | 0.146 | (1.026)", "0.00 | 0.00 | 0.000 | 0.783", "0.25 | 0.97 | 0.043 | 0.449", "0.50 | 1.94 | 0.165 | 0.202", "0.75 | 2.91 | (0.339) | 0.051", "1.00 | 3.88 | (0.411) | 0.000", "1.42 | 5.49 | (0.545) | 0.145", "1.84 | 7.14 | (0.976) | 0.609", "2.26 | 8.79 | – | 1.410", "2.70 | 10.47 | – | 2.612"]}, "host_crystal": {"primitive_cell_Å": ["3.9352 0.0000 0.0000", "-1.9676 3.4080 0.0000", "0.0000 0.0000 6.1270"], "supercell_matrix": [[2, 4, 0], [2, -2, 0], [-1, -2, -2]], "nearest_image_Å": 13.6, "means_over_directions_in_r²SCAN": {"optical_permittivity": 4.45, "static_permittivity": 26.2, "mean_longitudinal_optical_phonon_meV": 64}, "masses_of_one_band_and_valley_in_HSE06": {"electron": {"density_of_states": 1.0, "harmonic_mean": 1.0}, "hole": {"density_of_states": 2.3, "harmonic_mean": 1.9}}}, "notes_on_the_results": {"notes_with_values_in_HSE06_unless_they_name_another_method": ["The search for starts, in HSE06 or r²SCAN, met a state well under its own lowest Sr_La(+1), at this charge or another, in which the host had rearranged further or another defect had formed. That state wasn't taken as a start.", "The search for starts, in HSE06 or r²SCAN, met a state well under its own lowest Sr_La(0), at this charge or another, in which the host had rearranged further or another defect had formed. That state wasn't taken as a start.", "In r²SCAN a carrier spread over the cell on relaxing, so there are no values.", "With no defect, this host traps two holes in HSE06 as an O–O bond, and this level is little deeper than that, if at all. "]}, "run_times": ["HSE06 relaxation and search for lower electronic states in our DFT code, 3 runs (120 atoms): 37 to 43 s each on one H100.", "HSE06 in our DFT code: both charges' relaxations, the points of both curves, and the searches for lower electronic states (120 atoms): 288 s on one H100.", "HSE06 relaxation of the perfect supercell, and band edges in the primitive cell, in our DFT code (120 atoms): 19 s on one H200.", "HSE06 electron–phonon couplings with the band edges in our DFT code (120 atoms): 159 s on one H100.", "DD-r²SCAN in our DFT code: both charges' relaxations, the points of both curves, and the searches for lower electronic states (120 atoms): 400 s on one H100.", "DD-r²SCAN relaxation of the perfect supercell, and band edges in the primitive cell, in our DFT code (120 atoms): 19 s on one H200.", "HISS in our DFT code: both charges' relaxations, the points of both curves, and the searches for lower electronic states (120 atoms): 430 s on one H100.", "HISS relaxation of the perfect supercell, and band edges in the primitive cell, in our DFT code (120 atoms): 31 s on one H200.", "r²SCAN in our DFT code: both charges' relaxations, the points of both curves, and the searches for lower electronic states (120 atoms): 1,273 s on 32 vCPUs (AMD EPYC).", "r²SCAN relaxation of the perfect supercell, and band edges in the primitive cell, in our DFT code (120 atoms): 18 s on 32 vCPUs (AMD EPYC)."]}